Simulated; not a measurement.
{"formula": "LaMg2In2", "space_group": "P4/nmm", "property": "orbital make-up of the electronic states", "method": {"name": "r²SCAN, with Löwdin's projections of the states", "program": "our DFT code", "known_error": "In our tests on 61 crystals, our DFT code and VASP agreed within 0.05 eV on a centre and 1 point on a share nine times in ten, but another choice of orbitals often changes a share by 10 to 60% of itself, and typically moves a centre by 0.1 eV, or by 0.3 for an early metal's d and 0.7 for a metal's p."}, "notes": ["Our DFT code projects the states on free atoms' orbitals, made orthogonal by Löwdin's method, and our own script averages over energy, so counts and shares are approximate.", "A shell's centre is the mean energy of the middle 80% of its filled states, over all its element's atoms, and its marks are the means around their 10% and 90% points. Its count includes its share of the bonds, so a formally empty shell has one too.", "Energies are from the Fermi level, and states are counted down to −12 eV, or −17 for La 5d, In 5s and In 5p. A shell may have gaps between its marks, so its centre is a mean and needn't be a level. Weight in a distant band can pull a mark far out, and the centre too.", "Densities of states are of both spins, and are converged to about 5%, except beside narrow peaks and in dips. Those at the Fermi level are averaged over about 0.1 eV, so beside a steep edge they take in its tail.", "The rest of the states lies in shells that aren't named, such as most elements' outer s, or in no orbital, as between the atoms. Most metals' empty p shells aren't projected on, so their neighbours' counts and shares take in part of that weight.", "The d shell of La is wide enough to take in part of the neighbours' states, so its weight in the filled states and at the Fermi level can be too high.", "The f shell of La is empty in the free atom, so its count is mixed in from other states, and its weight in the filled states and at the Fermi level depends much on the projection.", "These states are calculated without spin–orbit coupling, which would split In 5p."], "caution": "The crystal's structure or ground state is in some doubt; see the notes after the results.", "structure": {"origin_choice": 2, "cell": {"a": 4.652, "c": 12.195}, "sites": [["La", "2c", 0.25, 0.25, 0.254], ["Mg", "2a", 0.75, 0.25, 0], ["Mg", "2c", 0.25, 0.25, 0.6378], ["In", "2b", 0.75, 0.25, 0.5], ["In", "2c", 0.25, 0.25, 0.859]], "relaxed_in": "r²SCAN", "starting_structure": "a calculated one from the Alexandria database"}, "values": {"filled_shells": {"La 5d": {"electrons_per_atom": 2.2, "centre_eV": -1.46, "lower_mark_eV": -5.0, "upper_mark_eV": -0.3}, "La 4f": {"electrons_per_atom": 0.1, "centre_eV": -0.99, "lower_mark_eV": -3.2, "upper_mark_eV": -0.1}, "In 5s": {"electrons_per_atom": 1.4, "centre_eV": -5.56, "lower_mark_eV": -7.4, "upper_mark_eV": -2.3}, "In 5p": {"electrons_per_atom": 2.9, "centre_eV": -1.82, "lower_mark_eV": -4.7, "upper_mark_eV": -0.5}}, "states_at_the_fermi_level_per_eV_per_atom": 0.36, "mean_states_per_eV_per_atom_in_ranges_from_the_fermi_level": {"−1.5 to 0 eV": 0.65, "−0.3 to 0 eV": 0.45, "0 to 0.3 eV": 0.3, "0 to 1.5 eV": 0.48}, "shares_at_the_fermi_level_percent": {"In 5p": 48, "La 5d": 37, "La 4f": 5, "In 5s": 3, "the rest": 7}, "states_at_the_fermi_level_per_eV_per_atom_of_its_element": {"La 5d": 0.66, "La 4f": 0.083, "In 5s": 0.028, "In 5p": 0.43}}, "ground_state": {"method": "r²SCAN", "program": "our DFT code", "energy_above_hull_meV_per_atom": 39, "magnetic_order": "none"}, "notes_on_the_results": {"notes": ["Within 1.5 eV of the Fermi level the density of states, per eV and atom and averaged over about 0.1 eV, is highest (1.94) at the upper end of that range. Within 1.5 eV of the Fermi level it is lowest (0.14) at +0.70 eV.", "The remaining notes are on the crystal's structure and ground state.", "The crystal lies 39 meV per atom above another structure of this formula, one from OQMD in space group I4/mmm."]}, "run_times": {"this_property": ["Our DFT code, r²SCAN single point with density of states (10 atoms, 192 k-points, 1,176-point k-mesh for the density of states): 14 s on 16 vCPUs (AMD EPYC)."]}}